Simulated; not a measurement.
{"formula": "CmS", "space_group": "Fm-3m", "property": "relaxed structure and formation energy", "method": {"name": "r²SCAN", "program": "dft", "known_error": "On compounds of Pa to Cm in our tests, with or without rVV10, it missed over 50 measured formation enthalpies by 0.07 to 0.08 eV per atom and 147 volumes by 2.2% on average."}, "notes": ["DFT took every step of the relaxation. No distortion of lower symmetry was looked for, except any that an order of spins or orbitals brings, so the crystal may be unstable against one.", "The values with spin–orbit coupling rest on a further run, with no atom moved and the spins started along c. All the others leave it out. With Pa to Cm we haven't tested the coupling's effect on the formation energy against measurement, and it can differ much between functionals and between programs.", "The hull is built from a list of measured and predicted phases of these elements, in the same method. Most of those were relaxed by a learned potential and then loosely by DFT, which in a few left the potential's cell as it was.", "In our tests the cohesive energies of Th to Cm missed by up to 1 eV per atom.", "The density takes Cm's mass number as 247.", "The states at the Fermi level are averaged over about 0.1 eV.", "Nearly all the compounds of Cm from which the hull is built are copies of like elements' compounds, so a missing competing phase is likelier than usual.", "Curium has no stable isotope, so this crystal is radioactive.", "r²SCAN can choose the wrong magnetic order in a metal."], "caution": "Some of these results are doubtful; see the notes after them.", "structure": {"cell": {"a": 5.628}, "sites": [["Cm", "4a", 0, 0, 0], ["S", "4b", 0.5, 0.5, 0.5]], "relaxed_in": "r²SCAN", "before_relaxation": {"source": "a guess, made by putting other elements into another crystal's structure, with its cell estimated from like compounds, by learned potentials and a fit to DFT's volumes", "space_group": "Fm-3m", "cell": {"a": 5.636}, "sites": [["Cm", "4a", 0, 0, 0], ["S", "4b", 0.5, 0.5, 0.5]]}}, "values": {"formation_energy_eV_per_atom": -2.145, "energy_above_hull_meV_per_atom": 0, "cohesive_energy_eV_per_atom": 5.51, "band_gap_eV": 0.0, "states_at_fermi_level_per_eV_per_atom": 0.48, "unenhanced_sommerfeld_coefficient_mJ_per_K2_per_mol_of_atoms": 1.12, "density_g_per_cm3": 10.4, "volume_Å3_per_atom": 22.28, "magnetic_order": "antiferromagnetic", "kind_of_order_is_decided_in_this_method": true, "net_moment_μB_per_formula_unit": 0.0, "formation_energy_with_spin_orbit_eV_per_atom": -2.117, "band_gap_with_spin_orbit_eV": 0.0, "states_at_fermi_level_with_spin_orbit_per_eV_per_atom": 0.47, "dimensions_of_bonding": 3, "is_polar": false, "nearest_neighbours_Å": {"Cm–S": 2.81}, "neighbours": {"Cm": "6 S at 2.81 Å [CmS₆ octahedron]", "S": "6 Cm at 2.81 Å"}, "shortest_distances_of_other_pairs_Å": {"Cm–Cm": 3.98}, "lowest_mixture_of_other_formulas": [{"formula": "Cm6S5", "space_group": "C2/m", "share_of_atoms": 0.5, "formation_energy_eV_per_atom": -1.902, "structure_is_by_analogy": true}, {"formula": "Cm5S6", "space_group": "C2/m", "share_of_atoms": 0.5, "formation_energy_eV_per_atom": -2.19, "structure_is_by_analogy": true}], "energy_above_that_mixture_meV_per_atom": -99}, "notes_on_the_results": {"notes": ["Through its 6 S, Cm shares edges with 12 Cm, and corners with 6 Cm (Cm–S–Cm 180°).", "The formation energy is relative to antiferromagnetic distorted double hcp Cm and orthorhombic S₈.", "Another structure of this formula, one built by analogy with a form of GdTe, in space group P-6m2, lies 133 meV per atom above the crystal.", "The relaxed crystal is itself among the listed phases, one built by analogy with a form of PuS.", "In its magnetic order, a distortion strains the crystal by up to 0.7%, which is averaged out in the structure that is given."]}, "run_times": {"relaxation_and_ground_state": ["r²SCAN single point, 6 runs (spin-polarised): from 7 s (2 atoms, 6×6×6 k-mesh) to 43 s (4 atoms, 864 k-points, light settings) on 4 vCPUs (Intel Xeon), summing to 2.4 min.", "r²SCAN relaxation, 3 runs (spin-polarised): from 35 s (2 atoms, 2,000 k-points, 4 steps) to 45 s (4 atoms, 500 k-points, 5 steps) on 4 vCPUs (Intel Xeon), summing to 2.0 min.", "r²SCAN relaxation (4 atoms, 2,704 k-points, spin-polarised, 5 steps): 54 s on 16 vCPUs (Intel Xeon).", "r²SCAN single point with band energies (4 atoms, 2,704 k-points, bands at 266 k-points, spin-polarised): 28 s on 16 vCPUs (Intel Xeon).", "r²SCAN single point with density of states (4 atoms, 1,728 k-points, spin-polarised): 13 s on 16 vCPUs (Intel Xeon).", "r²SCAN+SOC single point with density of states (4 atoms, 1,728 k-points): 2.2 min on 16 vCPUs (AMD EPYC).", "Together these used 78 vCPU-minutes."]}}